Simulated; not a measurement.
{"formula": "Sc8CTe3S3", "space_group": "R-3m", "property": "orbital make-up of the electronic states", "method": {"name": "r²SCAN, with Löwdin's projections of the states", "program": "our DFT code", "known_error": "In our tests on 61 crystals, our DFT code and VASP agreed within 0.05 eV on a centre and 1 point on a share nine times in ten, but another choice of orbitals often changes a share by 10 to 60% of itself, and typically moves a centre by 0.1 eV, or by 0.3 for an early metal's d and 0.7 for a metal's p."}, "notes": ["Our DFT code projects the states on free atoms' orbitals, made orthogonal by Löwdin's method, and our own script averages over energy, so counts and shares are approximate.", "A shell's centre is the mean energy of the middle 80% of its filled states, over all its element's atoms, and its marks are the means around their 10% and 90% points. Its count includes its share of the bonds, so a formally empty shell has one too.", "Energies are from the Fermi level, and states are counted down to −17 eV. A shell may have gaps between its marks, so its centre is a mean and needn't be a level. Weight in a distant band can pull a mark far out, and the centre too.", "Densities of states are of both spins, and are converged to about 5%, except beside narrow peaks and in dips. Those at the Fermi level are averaged over about 0.1 eV, so beside a steep edge they take in its tail.", "The rest of the states lies in shells that aren't named, such as most elements' outer s, or in no orbital, as between the atoms. Most metals' empty p shells aren't projected on, so their neighbours' counts and shares take in part of that weight.", "The d shell of Sc is wide enough to take in part of the neighbours' states, so its weight in the filled states and at the Fermi level can be too high.", "These states are calculated without spin–orbit coupling, which would split Te 5p."], "structure": {"cell": {"a": 7.544, "c": 19.859}, "sites": [["Sc", "6c", 0, 0, 0.269], ["Sc", "18h", 0.1478, 0.8522, 0.0619], ["C", "3a", 0, 0, 0], ["Te", "9d", 0.5, 0, 0.5], ["S", "9e", 0.5, 0, 0]], "relaxed_in": "r²SCAN", "starting_structure": "a calculated one from the Alexandria database"}, "values": {"filled_shells": {"Sc 3d": {"electrons_per_atom": 2.0, "centre_eV": -2.69, "lower_mark_eV": -8.0, "upper_mark_eV": -0.2}, "C 2p": {"electrons_per_atom": 3.5, "centre_eV": -2.97, "lower_mark_eV": -3.8, "upper_mark_eV": -2.7}, "Te 5s": {"electrons_per_atom": 1.7, "centre_eV": -12.4, "lower_mark_eV": -12.9, "upper_mark_eV": -11.4}, "Te 5p": {"electrons_per_atom": 4.7, "centre_eV": -3.99, "lower_mark_eV": -5.7, "upper_mark_eV": -2.3}, "S 3p": {"electrons_per_atom": 4.7, "centre_eV": -5.6, "lower_mark_eV": -6.5, "upper_mark_eV": -4.3}}, "states_at_the_fermi_level_per_eV_per_atom": 0.47, "mean_states_per_eV_per_atom_in_ranges_from_the_fermi_level": {"−1.5 to 0 eV": 0.36, "−0.3 to 0 eV": 0.57, "0 to 0.3 eV": 0.4, "0 to 1.5 eV": 0.77}, "shares_at_the_fermi_level_percent": {"Sc 3d": 85, "Te 5p": 2, "S 3p": 2, "the rest": 11}, "states_at_the_fermi_level_per_eV_per_atom_of_its_element": {"Sc 3d": 0.74, "C 2p": 0.017, "Te 5s": 0.005, "Te 5p": 0.051, "S 3p": 0.036}}, "ground_state": {"method": "r²SCAN", "program": "our DFT code", "energy_above_hull_meV_per_atom": 84, "magnetic_order": "none"}, "notes_on_the_results": {"notes": ["Within 1.5 eV of the Fermi level the density of states, per eV and atom and averaged over about 0.1 eV, is highest (1.43) at the upper end of that range. Unaveraged, it is under 0.002, as in a gap or a very light band, from about −1.67 to −1.42 eV."]}, "run_times": {"this_property": ["Our DFT code, r²SCAN single point with density of states (15 atoms, 6×6×6 k-mesh, 11×11×11 k-mesh for the density of states): 21 s on 16 vCPUs (AMD EPYC)."]}}